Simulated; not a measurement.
{"formula": "Li4SrP2", "space_group": "R-3m", "property": "point defect", "of": {"defect": "interstitial P"}, "method": {"name": "HSE06 supercell at one k-point, with the atoms held where r²SCAN left them after a search in PBEsol, and corrected for its size", "program": "VASP 6.6.1, with our DFT code for the band gap and the permittivities, and pydefect 0.10.1 for the correction", "known_error": "This sort of defect wasn't checked systematically, but donors' levels deeper than 0.1 eV were 0.3 eV from measured ones on average, and anion vacancies' 0.5 eV; it binds localised holes less deeply than our study in r²SCAN, by up to 2 eV in the widest gaps."}, "notes": ["Charges from +3 to −3 were calculated, in a supercell of 49 atoms whose images lie 10.2 Å apart. There, at one mean-value k-point, away from Γ, VASP relaxed 24 defect structures with PBEsol, and then, with r²SCAN, the best at each charge that the defect held. A relaxation stops, often at its first step in the second functional, once it is predicted to gain under 4 meV more in the first or 8 meV in the second, and that gain is counted. One that runs out of steps may have up to 50 meV left. The size correction (after Kumagai and Oba) uses a static permittivity of 13.2 to 17.6 by axis.", "VASP then ran HSE06 on six of the defect's structures and on the perfect cell, with the atoms held. Those are the states that were stable in r²SCAN or might become so, and the hybrid hasn't tested any other charge. The valence-band top is the perfect cell's highest level, moved by r²SCAN's step from its k-point to the true top, and the gap of 1.7 eV is HSE06's by our DFT code.", "The search stops at a charge of +3, though the defect has more electrons to lose. So a level may be missing where the Fermi level is low.", "Each charge's spin was chosen at a k-point that splits degenerate levels, and in PBEsol unless another came close there, so a higher one may be the true one. Only its likeliest places were calculated, so a lower one may have been missed. Only the nearest neighbours are listed, so longer bonds may be left out.", "The remaining notes are on the crystal's structure and ground state.", "The gap in r²SCAN is typically 20 to 30% too narrow, by our tests."], "values": {"host_band_gap_eV": 1.65, "stable_charges": [3, 0, -1], "further_charges_may_be_stable": true, "transition_levels": [{"charges": "+3/0", "above_valence_band_eV": 0.34, "below_conduction_band_eV": 1.31}, {"charges": "0/-1", "above_valence_band_eV": 0.46, "below_conduction_band_eV": 1.2}]}, "structure": {"cell": {"a": 4.284, "c": 23.526}, "sites": [["Li", "6c", 0, 0, 0.1377], ["Li", "6c", 0, 0, 0.4298], ["Sr", "3a", 0, 0, 0], ["P", "6c", 0, 0, 0.2458]], "relaxed_in": "r²SCAN", "starting_structure": "a calculated one from the Materials Project"}, "ground_state": {"method": "r²SCAN", "program": "our DFT code", "energy_above_hull_meV_per_atom": 0, "magnetic_order": "none"}, "notes_on_the_results": {"notes": ["As the Fermi level rises through the gap, the defect's charge goes from +3 to 0, then −1. (+3/0) lies 0.34 eV above the valence-band top and 1.31 eV below the conduction-band bottom. It takes more than one electron at once, but there the charge +2 lies 0.00 eV higher and +1 lies 0.03 eV higher, so near that a negative U isn't shown. (0/−1) lies 0.46 eV above the valence-band top and 1.20 eV below the conduction-band bottom.", "Counting from the valence-band top, the study from r²SCAN's energies, in the same gap, has (+3/+2) at 0.25 eV; (+2/0) at 0.32 eV; (0/−1) at 0.54 eV. That study's energy at a charge of 0 isn't plain r²SCAN's, whose self-interaction tends to spread a carrier. The trapped hole's energy is taken from its orbital, as calculated in the same structure without that carrier.", "At a charge of −1, it has 1 P at 2.11 Å and 1 Li at 2.52 Å, and one P atom has moved 0.9 Å away from it. At a charge of 0, with one unpaired electron and 64% of the atoms' spin on two P, it has 1 P at 2.09 Å, and one P atom has moved 0.9 Å away from it. At a charge of +3, it has 3 P at 2.23 to 2.27 Å and 1 Li at 2.54 Å, and one Li atom has moved 1.9 Å away from it.", "With self-interaction taken out, the study in r²SCAN traps a hole 0.54 eV from the valence-band top, at a charge of 0. Methods can differ by half an eV or more on such a carrier, even on one structure."]}, "run_times": {"this_property": ["Our DFT code, r²SCAN single point (7 atoms, 81 k-points): 5 s on 4 vCPUs (AMD EPYC).", "Our DFT code, HSE06 single point with band energies (7 atoms, 196 k-points, bands at 1 k-point): 28 s on 16 vCPUs (Intel Xeon).", "Our DFT code, r²SCAN single point with band energies (7 atoms, 196 k-points, bands at 4 k-points): 3 s on 4 vCPUs (AMD EPYC).", "Our DFT code, r²SCAN DFPT Γ-point phonons, permittivity and Born charges with their ground state (7 atoms, 196 k-points, further k-points of its own for the field's response): 18 s on 16 vCPUs (AMD EPYC).", "pydefect, finite-size charge corrections, 34 runs: 2 to 4 s each on 4 vCPUs, summing to 78 s.", "Its runs, timed or not, include those on the perfect crystal, and the semilocal search for the defect's structures."]}}